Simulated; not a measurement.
{"formula": "Y2Al3", "space_group": "Immm", "property": "magnetic ground state among collinear orders", "method": {"name": "r²SCAN", "program": "dft", "known_error": "On metals with no moment on V to Ni or in an f shell in our tests, it told rightly whether a magnet has a net moment or is an antiferromagnet in 4 of 7, gave moments to 7 of 18 that have no magnetic order, and made weak magnets' moments several times too large. Its competing phases and elements may have used any of our builds. Put on one zero, their energies agreed within 0.13 meV per atom in nine of ten, but about one magnetic run in fifty ended in another state."}, "notes": ["The moments are spins alone, and a site's is that within a sphere whose radius is about 0.4 of its atom's shortest bond."], "caution": "Some of these results are doubtful; see the notes after them.", "structure": {"cell": {"a": 4.198, "b": 5.847, "c": 9.282}, "sites": [["Y", "4i", 0, 0, 0.2915], ["Al", "2b", 0, 0.5, 0.5], ["Al", "4g", 0, 0.2721, 0]], "relaxed_in": "r²SCAN", "starting_structure": "a calculated one from the Alexandria database"}, "values": {"magnetic_order": "ferromagnetic", "kind_of_order_is_decided_in_this_method": true, "net_moment_μB_per_formula_unit": 0.94, "magnetisation_T": 0.096, "site_moments_μB": {"Y": 0.17}, "spin_polarisation_at_fermi_level_percent": -1, "list_of_orders": [{"order": "parallel spins", "energy_meV_per_magnetic_atom": 0}, {"order": "no moments", "energy_meV_per_magnetic_atom": 14.1}]}, "ground_state": {"method": "r²SCAN", "program": "dft", "energy_above_hull_meV_per_atom": 71}, "notes_on_the_results": {"notes": ["By their coarse meshes of k-points, the list's energies can be several meV off.", "The polarisation is averaged over about 0.1 eV, and is negative since it favours the minority spin.", "Another structure of this formula, one from Alexandria in space group Fdd2, lies 26 meV per atom below the crystal.", "DFT often gives a metal weak moments that the real one lacks, so this one's may not be real.", "This is the lowest state found from 11 collinear starts. The list's distances and energies, per Y, are from rougher runs with fewer k-points, on the structure relaxed from parallel spins. With the two compared states relaxed and with the full k-points, the best other state lies 16.6 meV per Y higher."]}}